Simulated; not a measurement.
{"formula": "NaGeO(AsO4)", "space_group": "C2/c", "property": "electric field gradients and quadrupole couplings", "method": {"name": "r²SCAN", "program": "dft", "known_error": "In our tests on 74 crystals, 83 quadrupole couplings of various elements lay typically 10% from the measured ones, and within 25% four times in five, though small ones can be far off."}, "notes": ["The gradients are for atoms at rest. Vzz is the tensor's principal value of largest size. A coupling is the size of eQVzz/h, for the isotope's tabulated quadrupole moment Q (Stone, IAEA, INDC(NDS)-0833, 2021). A site's number counts its element's sites in the structure's order.", "The remaining notes are on the crystal's structure and ground state.", "The gap in r²SCAN is typically 20 to 30% too narrow, by our tests."], "values": {"sites": {"Na": {"Vzz_1e21_V_per_m2": 1.48, "asymmetry": 0.32, "isotope": "23Na", "quadrupole_coupling_size_MHz": 3.71, "highest_NQR_line_MHz": 1.89}, "Ge": {"Vzz_1e21_V_per_m2": -15.3, "asymmetry": 0.28, "isotope": "73Ge", "quadrupole_coupling_size_MHz": 72.5, "highest_NQR_line_MHz": 12.0}, "As": {"Vzz_1e21_V_per_m2": -2.2, "asymmetry": 0.77, "Vzz_axis": "along b", "isotope": "75As", "quadrupole_coupling_size_MHz": 16.6, "highest_NQR_line_MHz": 9.08}, "O1": {"Vzz_1e21_V_per_m2": 14.4, "asymmetry": 0.36, "isotope": "17O", "quadrupole_coupling_size_MHz": 8.93, "highest_NQR_line_MHz": 2.61}, "O2": {"Vzz_1e21_V_per_m2": 13.8, "asymmetry": 0.41, "isotope": "17O", "quadrupole_coupling_size_MHz": 8.55, "highest_NQR_line_MHz": 2.49}, "O3": {"Vzz_1e21_V_per_m2": 14.6, "asymmetry": 0.27, "isotope": "17O", "quadrupole_coupling_size_MHz": 9.02, "highest_NQR_line_MHz": 2.67}}}, "structure": {"cell": {"a": 6.572, "b": 8.673, "c": 6.771, "beta": 113.42}, "sites": [["Na", "4e", 0, 0.3285, 0.25], ["Ge", "4a", 0, 0, 0], ["As", "4e", 0, 0.6847, 0.25], ["O", "4e", 0, 0.0683, 0.25], ["O", "8f", 0.1076, 0.2045, 0.6095], ["O", "8f", 0.191, 0.4335, 0.9259]], "relaxed_in": "r²SCAN", "starting_structure": "a calculated one from the Alexandria database"}, "ground_state": {"method": "r²SCAN", "program": "dft", "energy_above_hull_meV_per_atom": 0, "magnetic_order": "none"}, "notes_on_the_results": {"notes": ["By Löwdin's projections, As's p orbital along the axis of Vzz holds 0.67 electrons, and the two across it 0.66 each on average. These counts move charge from anions to cations, so they compare only between sites with like neighbours, and to about 0.03 electron. In our tests an imbalance of under 0.2 electron followed the gradient poorly."]}, "run_times": {"this_property": ["r²SCAN single point with electric field gradients (16 atoms, 245 k-points): 11 s on 16 vCPUs (Intel Xeon).", "r²SCAN single point (16 atoms, 245 k-points): 5 s on 16 vCPUs (AMD EPYC).", "Together these used 4.3 vCPU-minutes."]}}